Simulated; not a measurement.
{"formula": "La4NiRu2", "space_group": "Fdd2", "property": "Bader charges", "method": {"name": "r²SCAN, with Bader's analysis of the density", "program": "our DFT code", "known_error": "In our tests on over 100 crystals, our DFT code's and VASP's mean charges of an element differed by 0.01 e in the median, and by about 0.3 e at most, in perchlorates, where our DFT code's match a calculation with all the electrons."}, "notes": ["A Bader charge is not an oxidation state: in a salt it's usually smaller, and in an alloy it also counts how the atoms share the space.", "Our own script averages the atoms' charges, and gives any maximum of the density on a bond between two like atoms of a non-metal or metalloid to those atoms.", "Electrons between the atoms, as in an electride, count as an atom's unless the density has a maximum there."], "structure": {"cell": {"a": 12.716, "b": 12.777, "c": 8.812}, "sites": [["La", "16b", 0.0618, 0.1309, 0], ["La", "16b", 0.1205, 0.4209, 0.8463], ["Ni", "8a", 0, 0, 0.7091], ["Ru", "16b", 0.04, 0.1886, 0.2778]], "relaxed_in": "r²SCAN", "starting_structure": "a calculated one from the Alexandria database"}, "values": {"mean_charges_e": {"La": 1.1, "Ni": -1.22, "Ru": -1.59}, "mean_basin_volumes_Å3": {"La": 24.0, "Ni": 24.9, "Ru": 28.9}}, "ground_state": {"method": "r²SCAN", "program": "our DFT code", "energy_above_hull_meV_per_atom": 84, "magnetic_order": "none"}, "notes_on_the_results": {"notes": ["The remaining notes are on the crystal's structure and ground state.", "The crystal's relaxation began in space group Cc with 14 atoms in the primitive cell, and ended within 0.03 Å of the higher symmetry of space group Fdd2."]}, "run_times": {"this_property": ["Our DFT code, r²SCAN single point with Bader charges (14 atoms, 256 k-points): 43 s on 16 vCPUs (AMD EPYC)."]}}